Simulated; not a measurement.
{"formula": "Pb12Ta9O20F29", "space_group": "I4/m", "property": "relaxed structure and formation energy", "method": {"name": "r²SCAN", "program": "dft", "known_error": "On oxides and halides in our tests, it missed measured formation enthalpies by 0.07 eV per atom and volumes by 1% on average. Its competing phases and elements may have used any of our builds. Put on one zero, their energies agreed within 0.13 meV per atom in nine of ten, but about one magnetic run in fifty ended in another state."}, "notes": ["The values with spin–orbit coupling rest on a further run, with no atom moved. All the others leave it out. In our tests on four compounds of Pb, formation energies lay 0.12 eV per atom below measured enthalpies on average without the coupling, and 0.03 below with it.", "The hull is built from a list of measured and predicted phases of these elements, in the same method. Most of those were relaxed by a learned potential and then loosely by DFT, which in a few left the potential's cell as it was.", "In our tests the cohesive energies of 22 transition metals missed by 0.4 eV per atom on average, and a compound carries its elements' errors in proportion.", "Without spin–orbit coupling, which lowers free atoms of Tl, Pb, Bi and Po, the cohesive energy is too high.", "A label such as Pb1 counts that element's sites, in the structure's order.", "The formation energy is relative to fcc Pb, bcc Ta, O₂ molecules and F₂ molecules.", "Our list of phases has no other structure of this formula, so none was compared.", "In a wide-gap oxide of Ti, V, Nb, Ta, Mo or W, the gap in r²SCAN is typically 0 to 15% below the measured edge of absorption, by our tests.", "With spin–orbit coupling a gap in r²SCAN is usually too narrow, so it needn't be nearer the real one than the gap without."], "caution": "Some of these results are doubtful; see the notes after them.", "values": {"formation_energy_eV_per_atom": -2.884, "energy_above_hull_meV_per_atom": 0, "cohesive_energy_eV_per_atom": 5.57, "band_gap_eV": 3.03, "gap_is_direct": false, "least_direct_gap_eV": 3.58, "density_g_per_cm3": 8.1, "volume_Å3_per_atom": 14.59, "magnetic_order": "none", "formation_energy_with_spin_orbit_eV_per_atom": -2.818, "band_gap_with_spin_orbit_eV": 2.91, "least_direct_gap_with_spin_orbit_eV": 3.53, "dimensions_of_bonding": 3, "is_polar": false, "nearest_neighbours_Å": {"Ta–O": 1.87, "Ta–F": 1.95, "Pb–F": 2.29}, "neighbours": {"Pb1": "6 F at 2.29 to 2.78 Å [3 more F at 3.06 to 3.12 Å]", "Pb2": "6 F at 2.29 to 2.77 Å [2 more F at 3.30 Å]", "Pb3": "8 F at 2.45 to 2.73 Å", "Ta1 and Ta2": "4 O at 1.87 to 1.97 Å and 2 F at 1.95 to 2.07 Å [TaO₄F₂ octahedron, angles 84 to 102°]", "Ta3": "5 O (1 at 1.89, 2 at 1.96 and 2 at 1.98 Å) and 1 F at 2.08 Å [TaO₅F octahedron, angles 83 to 97°]", "O1, O2, O3, O4 and O5": "2 Ta at 1.87 to 1.98 Å (154 to 178° apart)", "F1": "2 Ta at 1.95 Å (180° apart)", "F2": "3 Pb (1 at 2.29 and 2 at 2.41 Å)", "F3, F4 and F7": "1 Ta at 2.06 to 2.08 Å and 2 Pb at 2.70 to 2.77 Å", "F5": "4 Pb (1 at 2.29, 2 at 2.58 and 1 at 2.78 Å)", "F6": "3 Pb (2 at 2.39 and 1 at 2.45 Å)", "F8": "4 Pb (3 at 2.47 and 1 at 2.59 Å)"}, "shortest_distances_of_other_pairs_Å": {"Pb–Ta": 3.76, "Ta–Ta": 3.77, "Pb–Pb": 3.89}, "lowest_mixture_of_other_formulas": [{"formula": "PbF2", "space_group": "Fm-3m", "share_of_atoms": 0.471, "formation_energy_eV_per_atom": -2.557, "structure_is_from": "the Materials Project"}, {"formula": "TaO2F", "space_group": "P3_121", "share_of_atoms": 0.4, "formation_energy_eV_per_atom": -3.283, "structure_is_from": "our own calculations"}, {"formula": "PbTa2O6", "space_group": "R-3m", "share_of_atoms": 0.129, "formation_energy_eV_per_atom": -2.769, "structure_is_by_analogy": true}], "energy_above_that_mixture_meV_per_atom": -10}, "measured": ["Measured at an unlisted temperature: a = 22.895 Å and c = 3.920 Å (Sävborg, Journal of Solid State Chemistry 57, 154, 1985; COD 1530709). The relaxed volume is 0.6% smaller. In the measured cell, the relaxed fractional coordinates put every atom within 0.30 Å of its measured place. One Ta atom's nearest F in the measured crystal lies at 2.03 Å, and in the relaxed one those two lie 2.08 Å apart. Either the calculation or the measurement may be at fault, since published coordinates are often much less sure than the cell.", "Measured: volume 14.68 Å³/atom (diffraction)."], "structure": {"cell": {"a": 22.905, "c": 3.894}, "sites": [["Pb", "8h", 0.1025, 0.4557, 0], ["Pb", "8h", 0.2101, 0.6017, 0], ["Pb", "8h", 0.2541, 0.3279, 0], ["Ta", "2a", 0, 0, 0], ["Ta", "8h", 0.0267, 0.7665, 0], ["Ta", "8h", 0.1019, 0.1307, 0], ["O", "8h", 0.0479, 0.198, 0], ["O", "8h", 0.0437, 0.0719, 0], ["O", "8h", 0.076, 0.8313, 0], ["O", "8h", 0.2543, 0.4716, 0], ["O", "8h", 0.363, 0.6085, 0], ["F", "2b", 0, 0, 0.5], ["F", "8h", 0.0044, 0.4359, 0], ["F", "8h", 0.0185, 0.3118, 0], ["F", "8h", 0.0991, 0.7134, 0], ["F", "8h", 0.1133, 0.5765, 0], ["F", "8h", 0.1472, 0.3298, 0], ["F", "8h", 0.1672, 0.194, 0], ["F", "8h", 0.2246, 0.714, 0]], "relaxed_in": "r²SCAN", "before_relaxation": {"source": "a measured one from the Crystallography Open Database", "space_group": "I4/m", "cell": {"a": 22.895, "c": 3.92}, "sites": [["Pb", "8h", 0.1018, 0.4529, 0], ["Pb", "8h", 0.2111, 0.6049, 0], ["Pb", "8h", 0.2554, 0.328, 0], ["Ta", "2a", 0, 0, 0], ["Ta", "8h", 0.029, 0.7671, 0], ["Ta", "8h", 0.1011, 0.1306, 0], ["O", "8h", 0.044, 0.197, 0], ["O", "8h", 0.049, 0.069, 0], ["O", "8h", 0.086, 0.828, 0], ["O", "8h", 0.257, 0.473, 0], ["O", "8h", 0.358, 0.607, 0], ["F", "2b", 0, 0, 0.5], ["F", "8h", 0.004, 0.436, 0], ["F", "8h", 0.018, 0.31, 0], ["F", "8h", 0.1, 0.711, 0], ["F", "8h", 0.112, 0.577, 0], ["F", "8h", 0.146, 0.331, 0], ["F", "8h", 0.156, 0.2, 0], ["F", "8h", 0.226, 0.715, 0]]}}, "notes_on_the_results": {"notes": ["DFT reaches this structure both by itself and after a learned potential has taken the relaxation's first steps. No distortion of lower symmetry was looked for, except any that an order of spins or orbitals brings, so the crystal may be unstable against one.", "Through its 6 F, Pb1 shares edges with 6 Pb, and corners with 3 Pb (Pb–F–Pb 110 to 122°). Through its 6 F, Pb2 shares edges with 4 Pb, and corners with 4 Pb (Pb–F–Pb 110 to 122°) and 2 Ta. Through its 8 F, Pb3 shares faces with 2 Pb, edges with 4 Pb, and corners with 1 Pb and 4 Ta. Through its 4 O and 2 F, Ta1 shares corners with 6 Ta (Ta–O/F–Ta 167 to 180°). Through its 4 O and 2 F, Ta2 shares corners with 4 Pb and 4 Ta (Ta–O–Ta 154 to 178°). Through its 5 O and 1 F, Ta3 shares corners with 2 Pb and 5 Ta (Ta–O–Ta 154 to 178°).", "The relaxed crystal is itself among the listed phases, one from the Materials Project, and the Materials Project or the COD lists a sample in its space group.", "No moments survive from a start with parallel spins.", "The band gap is indirect, from the zone-boundary point k = (0.5, 0.5, 0.5) to the zone-boundary point k = (0.5, 0.5, 0). The least direct gap lies at the zone-boundary point k = (0.5, 0.5, 0.5). Here k is in the reciprocal axes of the conventional cell.", "Its band edges weren't searched for again with spin–orbit coupling, so its gap with that may be too wide."]}, "run_times": {"relaxation_and_ground_state": ["The learned potential PET-MAD, first guess at the structure, which DFT may not use (70 atoms): 21 s on 4 vCPUs (Intel Xeon).", "r²SCAN single point, 3 runs (70 atoms): from 17 s (10 k-points) to 49 s (12 k-points, spin-polarised) on 16 vCPUs (Intel Xeon), summing to 1.7 min.", "r²SCAN relaxation, 3 runs (70 atoms): from 25 s (10 k-points, 9 steps) to 33 s (40 k-points, 2 steps) on 16 vCPUs, summing to 88 s.", "r²SCAN single point with band energies, 2 runs (70 atoms, 12 k-points): 19 s (bands at 10 k-points) and 35 s (bands at 21 k-points) on 16 vCPUs.", "r²SCAN+SOC single point with band energies (70 atoms, 10 k-points, bands at 9 k-points): 2.0 min on 16 vCPUs (Intel Xeon).", "Together these used 98 vCPU-minutes."]}}